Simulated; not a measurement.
{"formula": "Am4Pd3Au", "space_group": "Pmm2", "property": "plasma frequency and Fermi velocity", "method": {"name": "r²SCAN", "program": "The DFT code and BoltzTraP2 26.3.1", "known_error": "In our tests on 28 metals, its plasma frequencies missed the measured ones by 13% in the median and were mostly too high, most of all in the magnets Fe and FeSn, at 1.7 and 2.6 times the measured."}, "notes": ["BoltzTraP2 interpolated the bands from 477 irreducible k-points. The sums over the Fermi surface are at 300 K, without spin–orbit coupling. The plasma frequency is Drude's, unscreened. All electrons are taken to have one mean free path λ, which isn't calculated. Correlations that make electrons heavier are left out.", "In reality an actinide's 5f bands are much changed by spin–orbit coupling and by correlation, which are left out, so these figures are only a rough guide wherever those bands reach the Fermi level.", "These are the figures of the magnetic order that is given, and can change much with that order.", "The remaining notes are on the crystal's structure and ground state.", "One compound that might be among its lowest competing phases, Am₁₀Pd₂₁ (structure by analogy, space group C2/m, with 62 atoms in its primitive cell), went uncalculated, so the energy above the hull may be too low.", "Nearly all the compounds of Am from which the hull is built are copies of like elements' compounds, so a missing competing phase is likelier than usual.", "A partly filled 5f shell has several states in r²SCAN, and a calculation can end in one that is up to 0.1 eV per atom above the lowest, with another gap and another ranking of the magnetic orders. In our tests, r²SCAN's volumes for metals with moments on americium ran from 4 to 15% too large. In our tests against measurement, r²SCAN bound trivalent americium too weakly, by about 0.8 eV for each Am atom, and tetravalent by 0.4. So it can make americium divalent where it really isn't.", "The ground state's moments on americium are the spins alone, without the orbital moments that spin–orbit coupling brings. In trivalent americium, the usual kind, the orbital moment cancels the spin, so americium may really have no moment.", "DFT can miss strong correlation in the 5f bands of americium, so the real states at the Fermi level may be quite different.", "r²SCAN can give a metal moments that are too large, or that the real one lacks, and can choose the wrong order."], "caution": "The crystal's structure or ground state is in some doubt; see the notes after the results.", "structure": {"cell": {"a": 4.04, "b": 4.398, "c": 11.067}, "sites": [["Am", "1a", 0, 0, 0], ["Am", "1b", 0, 0.5, 0.2912], ["Am", "1c", 0.5, 0, 0.5051], ["Am", "1d", 0.5, 0.5, 0.781], ["Pd", "1a", 0, 0, 0.7252], ["Pd", "1b", 0, 0.5, 0.5645], ["Pd", "1c", 0.5, 0, 0.2285], ["Au", "1d", 0.5, 0.5, 0.0669]], "relaxed_in": "r²SCAN", "starting_structure": "a guess, made by putting other elements into another crystal's structure, with its cell estimated from like compounds, by learned potentials and a fit to DFT's volumes"}, "values": {"plasma_frequency_eV": 2.97, "rms_fermi_velocity_1e5_m_per_s": 3.9, "resistivity_times_mean_free_path_1e-16_ohm_m2": 24.9, "lowest_plasma_frequency_eV": 2.89, "highest_plasma_frequency_eV": 3.06, "resistivity_times_mean_free_path_along_best_axis_1e-16_ohm_m2": 23.6, "resistivity_times_mean_free_path_along_worst_axis_1e-16_ohm_m2": 26.0, "spin_polarisation_of_current_percent": -28}, "ground_state": {"method": "r²SCAN", "program": "dft", "energy_above_hull_meV_per_atom": 0, "magnetic_order": "ferromagnetic"}, "notes_on_the_results": {"notes": ["The plasma frequency is 3.06 eV along a, 2.97 along b and 2.89 along c, with a root mean square of 2.97.", "The resistivity times λ is 23.6 × 10⁻¹⁶ Ω m² along a, 25.2 along b and 26.0 along c, with a harmonic mean of 24.9.", "The mean plasma frequency is 1.79 eV for the majority spin and 2.38 eV for the minority spin, which add in squares. In these sums the two spins have 0.40 and 0.14 states per eV and atom, with root-mean-square velocities of 2.74 and 6.06 × 10⁵ m/s. With one relaxation time, the current's spin polarisation is 28%, in favour of the minority spin.", "The remaining notes are on the crystal's structure and ground state.", "Spin–orbit coupling takes the ground state's density of states at the Fermi level from 0.61 to 1.22 per eV per atom. So large a change may come from a sharp peak, and is then unreliable."]}, "run_times": {"this_property": ["r²SCAN single point with band energies, 6 runs (8 atoms, 432 k-points, spin-polarised): from 2.3 min (bands at 80 k-points) to 4.5 min (bands at 238 k-points) on 16 vCPUs (Intel Xeon), summing to 20 min.", "BoltzTraP2, band interpolation and Boltzmann transport, 3 runs (8 atoms): from 12 s (27 bands, 189 irreducible k-points) to 17 s (26 bands, 477 irreducible k-points) on 4 vCPUs (AMD EPYC), summing to 42 s.", "Together these used 5.5 vCPU-hours."]}}